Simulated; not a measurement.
{"step": "AlH(CH3)2Cl* → AlH(CH3)Cl* + CH3*", "face": "NiAl(110)", "about": "Part of a network of reactions for the thermal atomic layer deposition of NiAl on itself. The slab was cut from the crystal at rev-vdW-DF2's lattice (a = 2.881 Å), and is 6.2 Å thick, with its lowest 50% of atoms held and Al and Ni outermost. In rev-vdW-DF2 it had the lowest surface energy of 8 endings of 5 low-index faces that aren't polar, each in its smallest cell, at chemical potentials midway between those of the film's equilibria with its two neighbouring solids. In rev-vdW-DF2's tests of this slab with Cl, CO and an adatom, a finer k-mesh than the energies' moved an energy of adsorption by up to 0.02 eV (1.2%), a wider cell (where the site was the same) by 0.01 eV (1.1%), and more held layers by 0.04 eV (2.9%), where the percentages are of those energies' mean size.", "method": "Plane-wave PAW DFT in our DFT code. rev-vdW-DF2 made the structures and vibrations, from starts that learned potentials proposed, and r²SCAN+rVV10, optB88-vdW and RPBE are single points on those structures. optB88-vdW is close kin to rev-vdW-DF2, so their agreement shows little, and RPBE has no dispersion, so it binds large fragments too weakly. A star marks what is adsorbed. Each fragment is alone in its cell on a clean face, where a film that grows is crowded and rough. Energies are electronic, with no zero-point energy unless they say so. The slab is Al32Ni32, with its lowest 32 atoms held, in a cell of 0.94 nm² by 25 Å, with a dipole correction. Its k-mesh is 2×2 shifted for structures and 3×3 for energies, which are extrapolated from a Gaussian smearing of 0.2 eV. Each energy had a search for lower electronic states. rev-vdW-DF2's also tested for a magnet, and the other methods have spin only where it found one. Wavenumbers are with the slab held still, so by the reduced mass the stretch of a bond to one of its atoms is too low, by up to about half where that atom is much the lighter. Reactants and products are each at their lowest found, and apart, from runs that aren't among those timed here. Atoms count as bonded within 1.22 times the sum of their covalent radii plus 0.1 Å, and hollows of different stacking aren't told apart.", "search": "The learned potential PET-MAD began 18 scans and 40 guesses with the bonds half made, and refined the lowest, which it also tried at 24 other places. Another learned potential climbed from 32 copies of the lowest tops. DFT tried 2 of the lowest paths, and a lower one may exist. Moves between sites and conformers are taken to be faster than the step. One calculator jumped between all these structures, which is the likely cause of any warning on its trajectory's energy.", "known_errors": ["Against 15 barriers of small molecules on Ru, Rh, Ir and NiAl, derived from measurements (three are those of functionals that match molecular beams, one of them RPBE), the mean absolute error was 0.41 eV (46% of the mean size) in rev-vdW-DF2, 0.50 (55%) in r²SCAN+rVV10, 0.35 (39%) in optB88-vdW and 0.16 (18%) in RPBE. On average rev-vdW-DF2 put the 7 from the gas 0.56 eV (77%) too low, the 5 splittings on the surface 0.29 eV (31%) too low and the 3 recombinations 0.28 eV (22%) too high. In rev-vdW-DF2, 29 differences between them of over 0.2 eV (0.87 on average) were 58% off, and 86% had the right sign. So rev-vdW-DF2 missed our pass mark (0.2 eV and 25%, with differences under 50% off and 85% right in sign). RPBE met it. Trends between faces are barely tested. No measured case had a halogen, a precursor or a large ligand, or was on Mo or a silicide.", "In all 26 whole reactions that were checked against tabulated enthalpies (of metal halides, carbonyls and RuO₄), all four methods put the way from the gaseous precursor to the film too far uphill, by a mean 1.6 to 1.9 eV a molecule (47% to 57% of the mean size). Their spread doesn't show this error, and how it's shared among the steps is unknown.", "A random 162 steps were searched again on PET-MAD alone, about three times as hard and from another seed. In rev-vdW-DF2 its top was over 0.1 eV lower (about 14% of a typical barrier) in 24, and that much higher in 11. Only 10 of the lower ones were converged saddles that lead to the products, and those were at most 0.5 eV lower.", "As a test of the program alone, VASP made r²SCAN+rVV10 single points on the same structures for 1099 steps of smaller fragments without spin. Its barriers differed from our DFT code's by a mean 0.004 eV (0.6% of their mean size), and by at most 0.03."], "outcome": "The top is a saddle that was converged on DFT's forces, with a negative curvature along its mode. DFT relaxations from its two sides gave the structures before and after it. Those could stop at 0.05 eV/Å, so either may be a shelf and no true minimum. The Al–C distance is already 2.58 Å in the minimum before this saddle, which is past what counts as a bond. ", "top_above_the_reactants_eV": {"r²SCAN+rVV10": 0.26, "optB88-vdW": 0.53, "RPBE": 0.73}, "reaction_energy_eV": {"rev-vdW-DF2": -0.57, "r²SCAN+rVV10": -0.94, "optB88-vdW": -0.3, "RPBE": -0.23, "range": "0.71 eV, 139% of their mean size (0.64 eV without RPBE)", "signs": "agree"}, "rates": {"about": "By transition-state theory, at kT/h over the highest in free energy of the top and the two sides, with no tunnelling, diffusion or count of equivalent paths. Where two fragments meet, a constant is per site, and is to be multiplied by both coverages. The adsorbate's atoms vibrate harmonically on a rigid slab, with imaginary modes and those under 50 cm⁻¹ raised to that, which understates the entropy of what is loosely bound.", "°C": [200, 300, 400], "forward": {"rev-vdW-DF2_zero_point_change_to_the_top_eV": 0.0, "rev-vdW-DF2_prefactor_over_the_top_at_300_°C_per_s": "4.0e+11", "log10_rate_constant_per_s": {"rev-vdW-DF2": [7.4, 8.1, 8.6], "r²SCAN+rVV10": [8.9, 9.3, 9.7], "optB88-vdW": [6.0, 7.0, 7.7], "RPBE": [3.9, 5.2, 6.1], "range": [5.0, 4.1, 3.6], "range_without_RPBE": [2.9, 2.3, 2.0]}}, "backward": {"rev-vdW-DF2_zero_point_change_to_the_top_eV": 0.03, "rev-vdW-DF2_prefactor_over_the_top_at_300_°C_per_s": "5.3e+12", "log10_rate_constant_per_s": {"rev-vdW-DF2": [2.1, 4.0, 5.3], "r²SCAN+rVV10": [-0.4, 1.9, 3.5], "optB88-vdW": [3.6, 5.2, 6.3], "RPBE": [2.1, 4.0, 5.3], "range": [4.0, 3.3, 2.8], "range_without_RPBE": [4.0, 3.3, 2.8]}}}, "in_rev-vdW-DF2": {"apart": {"AlH(CH3)2Cl*": "Cl to 1 Al; H to 1 Al", "AlH(CH3)Cl*": "Al to 2 Al and 2 Ni; Cl to 1 Al; H to 1 Ni", "CH3*": "C to 1 Al and 2 Ni"}, "along_the_path": {"before": {"eV_against_the_top_on_the_structures_mesh": -0.03, "parting_Al1–C6_Å": 2.58, "bonded": "Al to 1 Al and 1 Ni; C to 1 Al and 1 Ni; H to 1 Al (×2); Cl to 1 Al"}, "top": {"eV_against_the_top_on_the_structures_mesh": 0.0, "parting_Al1–C6_Å": 2.83, "bonded": "Al to 1 Al and 1 Ni; C to 1 Al; Cl to 1 Al; H to 1 Al"}, "after": {"eV_against_the_top_on_the_structures_mesh": -0.65, "parting_Al1–C6_Å": 4.33, "bonded": "Al to 2 Al and 1 Ni; C to 1 Al and 1 Ni; Cl to 1 Al; H to 1 Al"}}, "at_the_top": {"bonds_to_the_slab_Å": {"Al1–Ni(s)": [2.45], "Al1–Al(s)": [2.61], "C6–Al(s)": [2.11], "Cl10–Al(s)": [2.51], "H11–Al(s)": [1.75]}, "own_bonds_Å": {"Al1–C2": 1.96, "Al1–Cl10": 2.31, "Al1–H11": 1.72}, "bader_charge_e": -0.85, "bader_charges_e": {"Al1": 2.1, "C2": -0.71, "C6": -0.66, "Cl10": -0.84}, "work_function_eV": {"clean": 4.89, "with_it": 4.65}, "d_band_centre_of_the_bonded_atoms_when_clean_eV": -1.53, "largest_move_of_a_slab_atom_Å": 0.25, "wavenumbers_cm-1": "85i 53 78 87 94 105 128 137 186 215 231 309 372 524 587 630 638 660 668 1166 1179 1240 1321 1364 1399 1403 1409 2793 2938 2977 3013 3018 3056", "structure_Å": "Al1 0.00 0.00 2.17; C2 1.10 0.18 3.78; H3 0.89 1.14 4.26; H4 0.88 -0.62 4.50; H5 2.17 0.14 3.54; C6 0.76 -2.71 1.93; H7 1.14 -3.75 2.11; H8 1.46 -2.10 2.50; H9 -0.24 -2.71 2.38; Cl10 -2.08 -0.89 2.62; H11 -0.69 1.51 1.72; Al(s) -0.58 1.31 -0.02; Ni(s) 0.38 -1.13 0.03; Al(s) 1.14 -3.47 0.00; Al(s) -2.23 -1.10 0.13"}}, "run_times": ["a search for a fragment's poses with the learned potential PET-MAD (75 atoms): 469 s on 16 vCPUs (AMD EPYC).", "a search for a step's saddles with the learned potential PET-MAD (75 atoms): 1,179 s on 16 vCPUs (AMD EPYC).", "rev-vdW-DF2 search for a saddle and its ends in our DFT code, with the learned potential PET-MAD choosing the steps, 4 runs (75 atoms): 197 to 439 s each on 16 vCPUs (AMD EPYC).", "rev-vdW-DF2 relaxation of a slab in our DFT code (64 atoms): 23 s on 16 vCPUs (AMD EPYC).", "rev-vdW-DF2 single point on a slab in our DFT code, with a search for lower electronic states, 3 runs (64 to 75 atoms): 12 to 166 s each on 16 vCPUs (AMD EPYC).", "r²SCAN+rVV10 single point on a slab in our DFT code, with a search for lower electronic states, 2 runs (64 to 75 atoms): 68 to 185 s each on 16 vCPUs (AMD EPYC).", "optB88-vdW single point on a slab in our DFT code, with a search for lower electronic states, 2 runs (64 to 75 atoms): 25 to 61 s each on 16 vCPUs (AMD EPYC).", "RPBE single point on a slab in our DFT code, with a search for lower electronic states, 2 runs (64 to 75 atoms): 17 to 28 s each on 16 vCPUs (AMD EPYC).", "searches for saddles and their ends with a learned potential, and not DFT (75 atoms): 33 s on one shared H100.", "rev-vdW-DF2 force constants of an adsorbate by finite differences in our DFT code, 2 runs (75 atoms): 363 to 407 s each on 16 vCPUs (AMD EPYC)."]}